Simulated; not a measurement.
{"formula": "Co7Zn", "space_group": "Fm-3m", "property": "Bader charges", "method": {"name": "r²SCAN, with Bader's analysis of the density", "program": "our DFT code", "known_error": "In our tests on over 100 crystals, our DFT code's and VASP's mean charges of an element differed by 0.01 e in the median, and by about 0.3 e at most, in perchlorates, where our DFT code's match a calculation with all the electrons."}, "notes": ["A Bader charge is not an oxidation state: in a salt it's usually smaller, and in an alloy it also counts how the atoms share the space.", "Our own script averages the atoms' charges, and gives any maximum of the density on a bond between two like atoms of a non-metal or metalloid to those atoms.", "Electrons between the atoms, as in an electride, count as an atom's unless the density has a maximum there.", "The remaining notes are on the crystal's structure and ground state.", "r²SCAN puts the magnetic metals Cr, Fe and Co too low in energy beside many of their compounds, so one that has been made can seem unstable, most of all where that element is among its competing phases.", "r²SCAN can give a metal moments that are too large, or that the real one lacks, and can choose the wrong order."], "values": {"mean_charges_e": {"Co": -0.01, "Zn": 0.1}, "mean_basin_volumes_Å3": {"Co": 11.2, "Zn": 10.9}}, "structure": {"cell": {"a": 7.093}, "sites": [["Co", "4a", 0, 0, 0], ["Co", "24d", 0, 0.25, 0.25], ["Zn", "4b", 0.5, 0.5, 0.5]], "relaxed_in": "r²SCAN", "starting_structure": "a calculated one from the Alexandria database"}, "ground_state": {"method": "r²SCAN", "program": "our DFT code", "energy_above_hull_meV_per_atom": 69, "magnetic_order": "ferromagnetic"}, "run_times": {"this_property": ["Our DFT code, r²SCAN single point with Bader charges (8 atoms, 1,024 k-points, spin-polarised): 74 s on 4 vCPUs (Intel Xeon)."]}}